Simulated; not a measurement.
{"film": "amorphous Ga–Zn oxide (Ga:Zn = 1:5)", "defect": "one added H", "method": "Plane-wave PAW DFT in VASP 6.6.1, with the potentials In_d, Ga_d_GW, Zn, O and H, at 450 eV, in a periodic amorphous cell of about 72 metal atoms, made self-consistent at the one k-point (¼, ¼, ¼). Each run begins with a rough one in PBEsol, which in a charged cell gives a BRMIX warning, as it starts from neutral atoms. Every run is a single point at a structure that r²SCAN relaxed in our DFT code, in a cell that a learned potential had quenched. A defect's structure is a minimum from a search about one site. It needn't be the lowest there, nor its charge the stable one. The cell has one defect for about 100 O, and a uniform background cancels any charge. Its O are matched to the perfect film's by the least movement, which also names any vacant site, and a distance from the defect is from the nearest of that site and its H. r²SCAN and LAK are meta-GGAs, and HSE06 is a screened hybrid. A shift is a core electron's binding energy, as XPS sees it, less its element's mean in the perfect cell. An initial-state shift has no hole, and is that of the depth of r²SCAN's 1s level, for the metals too. A shift with the hole comes from the cost in total energy of taking an electron from one atom's O 1s, In 3d, Ga 2p or Zn 2p shell and out of the cell, while the valence electrons relax, without spin, and the atoms and the other core electrons are held. That cost less the 1s level's depth is set against its mean over eight O, or two atoms of that metal, drawn at random from the perfect cell, and the difference is added to the initial-state shift. A defect's cell is aligned with the perfect one on the levels of the half of the atoms that lie furthest from the defect. The atoms described are any hydroxyl's O, the nearest metal to any H on metal and, where electrons are trapped, the nearby metal or pair of metals whose spheres gain most s electrons in r²SCAN. Beside an H, those must also match the metals that hold the electrons in our DFT code. If that leaves no O or no metal, the most changed one is added, which is that within 4 Å whose 1s level the defect moves most, up or down. In, Ga and Zn count as bonded to O within 2.65, 2.35 and 2.5 Å, and to H within 2.45, 2.2 and 2.25, and H to O within 1.3.", "film's_making": "The film is modelled by 7 cubic, periodic and stoichiometric cells of 150 atoms, with no surface and no hydrogen of their own. A learned potential cooled each from a melt, at 30 K/ps from 1,900 to 700 K, at no pressure. Most compositions were cooled more slowly, but those like this one then tend to crystallise. 1 more of this film's cells was dropped for beginning to crystallise. r²SCAN relaxed the cells to zero pressure, though a cube keeps a shear stress of about 1 GPa, and aged them: it put a vacancy (neutral, and +2) or a proton at each O, or a hydride beside each metal atom, relaxed, undid that and relaxed again, and kept any form that was over 0.04 eV lower with no O–O or metal–metal bond. A wider search can still find lower ones. A sputtered or ALD film isn't made so, and its structure may differ.", "known_errors": "An initial-state shift can have the wrong sign beside a defect: in our first 450 or so defects, r²SCAN's hole added 0.4 to 1.0 eV at a hydroxyl, and took 0.3 to 1.0 eV from a metal with trapped electrons, 0.2 ± 0.1 from a hydride's metal and 0.1 ± 0.2 from an O beside a vacancy. Beside a charged defect that was alone, with no free carriers, the shifts would be roughly 0.2 eV higher for each positive charge and lower for each negative one, which can be 100% of them, and that isn't added. The few drawn atoms leave the zero of the shifts with a hole unsure by about 0.04 eV, or 8% of a shift of 0.5 eV. In five defects' cells, a cutoff of 600 eV or four k-points moved r²SCAN's shifts by at most 0.01 eV, or 2% of their mean size. Between gases, such shifts were within about 5% of those of PySCF with all electrons, though each metal had only two or three gases. No larger cell was tried, and no second code has repeated a film.", "lab_check": "Against hydroxyls' measured O 1s shifts in eight crystalline hydroxides and oxyhydroxides, r²SCAN's were 14% (0.16 eV) off on average, mostly too small, which passes our bar of 25%. LAK's and HSE06's were 12% off. In amorphous InGaZnO₄, ZnGa₂O₄ and ZnAl₂O₄, seven separations of O 1s from a metal's line, less the same in that metal's own oxide, were 92% (0.23 eV) off in r²SCAN, which misses that bar, though the sources themselves scatter by 0.1 to 0.3 eV. The shifts of metal–metal bonds in GaSe and InSe had the right sign and were 33% too small, but are too few for a test. No shift at a vacancy or a hydride was checked.", "series": "XPS shifts: added H atoms in amorphous Ga–Zn oxide (Ga:Zn = 1:5)", "cell": {"name": "cell 7, site 131", "atoms_with_no_defect": "Ga12 Zn60 O78", "side_Å": 12.29, "film's_density_g/cm³": 5.27}, "charge": "+1", "hydrogen_is": "a hydroxyl", "atoms_within_4_Å_of_the_defect_or_described_below,_by_their_numbers_in_this_cell,_xyz_in_Å": "H 150: 0.00 0.00 0.00; O 143: -0.07 1.00 -0.05; O 89: -0.12 -1.67 -0.25; Zn 67: -2.12 1.27 -0.18; Zn 63: 0.88 2.05 1.25; Zn 36: -1.62 -1.49 -1.45; Zn 51: 1.12 1.87 -1.53; Zn 20: 1.62 -2.01 -0.83; O 140: -2.04 0.44 2.03; O 82: -2.13 0.35 -1.95; O 125: 2.61 0.61 -1.43; Zn 15: -0.69 -0.39 3.09; Zn 57: -0.71 -3.13 0.95; O 76: 2.07 -1.13 2.50; O 131: 0.82 3.52 -0.46; O 80: -3.27 -1.61 -0.25; O 97: 2.82 1.95 1.36; O 91: -0.64 -2.28 2.86; Zn 19: -3.29 -1.05 1.62; Ga 11: -1.37 1.29 -3.34; Ga 2: 3.69 1.09 -0.01; O 139: 0.26 2.18 -3.20", "about_this_form": ["The film doesn't go back once this defect is undone, so its changes include a lasting rearrangement."], "atoms": [{"line": "O 1s of atom 143", "is": "a hydroxyl's O", "neighbours_(and_how_many_O_each_metal_has)": "Zn at 1.92 Å (4 O), Zn at 2.08 Å (5 O), Zn at 2.09 Å (4 O); H at 1.003 Å", "from_the_defect_Å": 1.0, "in_the_perfect_film": "Zn at 1.87 Å (4 O), Zn at 2.00 Å (4 O), Zn at 2.04 Å (4 O), Zn at 2.05 Å (4 O)", "moved_from_there_Å": 0.32, "initial-state_shift_in_r²SCAN_eV": 0.85, "of_which_the_change_from_the_perfect_film_eV": 0.9, "shift_with_the_hole_eV": {"r²SCAN": 1.42, "LAK": 1.53, "HSE06": 1.46}}, {"line": "Zn 2p of atom 15", "is": "the most changed metal within 4 Å", "neighbours": "O at 1.90, 1.91 and 1.98 Å; nearest metal Zn at 3.03 Å", "from_the_defect_Å": 3.19, "in_the_perfect_film": "O at 1.99, 2.04, 2.04 and 2.05 Å; nearest metal Zn at 2.90 Å", "moved_from_there_Å": 1.64, "initial-state_shift_in_r²SCAN_eV": 0.9, "of_which_the_change_from_the_perfect_film_eV": 0.73, "shift_with_the_hole_eV": {"r²SCAN": 0.75, "LAK": 0.74, "HSE06": 0.83}}], "other_atoms_within_4_Å": {"columns": "the atom (and its neighbours), its distance from the defect in Å, its initial-state shift in r²SCAN, and the change in that from the perfect film, in eV", "rows": ["O 89 (Zn3, was Zn4) 1.69 -0.17 -0.20", "Zn 67 (5 O, was 4 O) 2.48 0.11 0.19", "Zn 63 (4 O) 2.55 0.46 0.16", "Zn 36 (4 O) 2.64 -0.39 -0.06", "Zn 51 (4 O) 2.67 0.33 -0.03", "Zn 20 (3 O, was 4 O) 2.71 0.61 0.31", "O 140 (Zn4) 2.91 0.29 0.32", "O 82 (GaZn3) 2.91 -0.23 -0.10", "O 125 (GaZn2, was GaZn3) 3.04 0.63 -0.16", "Zn 57 (4 O) 3.34 -0.42 -0.05", "O 76 (GaZn2) 3.43 0.21 -0.13", "O 131 (GaZn3) 3.65 0.45 0.22", "O 80 (Zn4) 3.65 -0.10 0.00", "O 97 (Ga2Zn) 3.69 0.42 0.13", "O 91 (Zn4) 3.71 -0.06 0.21", "Zn 19 (4 O) 3.82 0.12 0.04", "Ga 11 (4 O) 3.84 -0.21 0.02", "Ga 2 (4 O) 3.85 0.17 0.01", "O 139 (Ga2Zn) 3.88 0.31 0.02"]}, "initial-state_shifts_in_r²SCAN_of_the_cell's_77_O_other_than_a_hydroxyl's": {"mean_change_from_the_perfect_film_of_the_10_within_4_Å_eV": 0.03, "greatest_eV": {"here": 0.8, "at_the_same_sites_in_the_perfect_film": 0.79}, "number_over_+0.8_eV": {"here": 0, "at_the_same_sites_in_the_perfect_film": 0}}, "rough_addition_to_the_shifts_beside_the_defect_if_it_were_alone,_with_no_background_or_free_carriers,_as_a_point_charge_in_the_film's_calculated_static_permittivity_eV": 0.24, "mean_seconds_for_one_hole_on_16_vCPUs,_with_the_last_two_starting_from_r²SCAN's_orbitals": {"the start in PBEsol": 202, "r²SCAN": 214, "LAK": 270, "HSE06": 1972}, "run_times": ["r²SCAN ground state, with core levels and field gradients, in VASP, 2 runs (150 to 151 atoms): 501 to 588 s each on 16 vCPUs (AMD EPYC, Intel Xeon).", "single points with a core hole in r²SCAN, then LAK, then HSE06, in VASP, 2 runs (151 atoms): 2,581 to 2,740 s each on 16 vCPUs (AMD EPYC).", "LAK ground state, with core levels and field gradients, in VASP (151 atoms): 653 s on 16 vCPUs (AMD EPYC).", "HSE06 ground state, with core levels and field gradients, in VASP (151 atoms): 3,548 s on 16 vCPUs (Intel Xeon)."]}